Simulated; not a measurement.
{"formula": "Ba3Sn2MoO9", "space_group": "C2/m", "property": "magnetic ordering temperature, exchange couplings and magnons", "method": {"name": "r²SCAN+U (U = 2.7 eV on Mo) fit to collinear orders' energies, with a classical Monte Carlo", "program": "The DFT code and UppASD 6.0.2", "known_error": "On oxides and fluorides with a U it was mostly too low, and came within a quarter of the measured ordering temperature for 7 of 9 in our first test but only 1 of 11 in a second, where it gave 0.1 to 2 times the measured one, and it was far too high for a ferromagnetic iodide."}, "notes": ["The couplings are from the energies of collinear orders, with the relaxed crystal held. 13 runs were made, in cells of up to 60 atoms. The k-meshes have 12 to 24 points.", "The Curie–Weiss temperature is much rougher than an ordering temperature, and can have the wrong sign where couplings compete.", "A coupling's neighbours are the number of such pairs that an atom of its first site has, on average.", "With the same couplings, quantum spins S would have mean-field and Curie–Weiss temperatures (S + 1)/S times as large as these classical ones.", "With a U the couplings and magnons may still be too strong. Classical spins order too low, which can hide that in the temperature.", "The values leave out spin–orbit coupling.", "The remaining notes are on the crystal's structure and ground state.", "The gap in r²SCAN+U may be too narrow, but a U on Mo or W can also open a gap in a crystal that is really a metal.", "r²SCAN+U can choose the wrong magnetic order, or give one to a crystal that really has none.", "With a U, an order of the d orbitals can distort a crystal far more than it really does."], "caution": "Some of these results are doubtful; see the notes after them.", "values": {"neel_temperature_K": 8.4, "mean_field_temperature_K": 21, "curie_weiss_temperature_K": -23, "model_keeps_the_order": true, "magnon_bandwidth_meV": 5.7, "fastest_magnon_speed_km_per_s": 4.4, "mean_spins_with_what_they_induce_μB": {"Mo": 2.0}, "chief_couplings": [{"pair": "Mo–Mo", "distance_Å": 5.8, "neighbours": 2, "spins": "parallel", "J_meV": -0.17}, {"pair": "Mo–Mo", "distance_Å": 5.84, "neighbours": 4, "spins": "opposed", "J_meV": -1.43}]}, "structure": {"cell": {"a": 10.138, "b": 5.801, "c": 7.14, "beta": 90.74}, "sites": [["Ba", "2a", 0, 0, 0], ["Ba", "4i", 0.332, 0, 0.6652], ["Sn", "4i", 0.3338, 0, 0.1672], ["Mo", "2c", 0, 0, 0.5], ["O", "2b", 0, 0.5, 0], ["O", "4e", 0.25, 0.25, 0], ["O", "4i", 0.1718, 0, 0.3349], ["O", "8j", 0.0793, 0.2471, 0.6663]], "relaxed_in": "r²SCAN+U (U = 2.7 eV on Mo)", "starting_structure": "a calculated one from the Alexandria database"}, "ground_state": {"method": "r²SCAN+U", "program": "dft", "energy_above_hull_meV_per_atom": 17, "magnetic_order": "antiferromagnetic"}, "notes_on_the_results": {"notes": ["They are fitted to E = −Σ J e·e over pairs of unit vectors, so a positive J favours parallel spins. There are 5 couplings, out to 9.2 Å, which take in those of longer bonds. Of the couplings, 3 are too small to tell from none, and taken as none. The fit misses the energies by 0.02 meV per spin, where those energies span 5.7 meV per spin.", "All of one atom's couplings add up to: Mo +5.38 meV. In such a sum each counts as positive where it favours this order. In the model, parallel spins lie 5.7 meV per spin above this order, with the structure held.", "In the model this order is stable against every small turn, so no spiral, canting or other order lies lower.", "In one direction its order has next to no stiffness, since its layers or chains are hardly coupled or since couplings cancel, and a lone layer or chain of such spins never quite orders. So the Monte Carlo's figure is only an estimate: the temperature at which the order spreads across the finite sample that was simulated, or across one of its layers. Whether and where the real crystal orders would depend on its anisotropy and on quantum fluctuations, which are left out.", "The magnons are from linear spin-wave theory without anisotropy. The long waves' speed in the slowest direction couldn't be settled.", "The remaining notes are on the crystal's structure and ground state.", "The crystal's relaxation began in space group P-3m1 with 15 atoms in the primitive cell, and didn't keep that symmetry."]}, "run_times": {"this_property": ["r²SCAN+U single point, 13 runs (spin-polarised): from 11 s (30 atoms, 24 k-points) to 36 s (60 atoms, 18 k-points) on 16 vCPUs (AMD EPYC), summing to 5.5 min.", "UppASD, classical Heisenberg Monte Carlo temperature scan with the model's ground state and spin waves (2 spins and 6 couplings per cell, supercells of some thousands of spins): 45 s on 16 vCPUs (AMD EPYC).", "Together these used 99 vCPU-minutes."]}}